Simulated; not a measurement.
{"formula": "CuGeF6", "space_group": "P-1", "property": "magnetic ground state among collinear orders", "method": {"name": "r²SCAN", "program": "dft", "known_error": "On insulators without a U in our tests, it told rightly whether a magnet has a net moment or is an antiferromagnet in 124 of 135, missed measured ordered moments by 0.4 μB on average, and gave an order to 9 of 22 that really have none. Its competing phases and elements may have used one too. Put on one zero, their energies agreed within 0.13 meV per atom in nine of ten, but about one magnetic run in fifty ended in another state."}, "notes": ["The moments are spins alone, and a site's is that within a sphere whose radius is about 0.4 of its atom's shortest bond.", "A label such as F1 counts that element's sites, in the structure's order."], "caution": "Some of these results are doubtful; see the notes after them.", "structure": {"cell": {"a": 4.829, "b": 4.955, "c": 5.164, "alpha": 63.11, "beta": 89.73, "gamma": 61.68}, "sites": [["Cu", "1a", 0, 0, 0], ["Ge", "1f", 0.5, 0, 0.5], ["F", "2i", 0.1356, 0.1262, 0.256], ["F", "2i", 0.2555, 0.1334, 0.7389], ["F", "2i", 0.4169, 0.4373, 0.2783]], "relaxed_in": "r²SCAN", "starting_structure": "a calculated one, made by putting other elements into a structure from the Materials Project or the Crystallography Open Database and relaxing it with the learned potential PET-OMat"}, "values": {"magnetic_order": "antiferromagnetic", "kind_of_order_is_decided_in_this_method": true, "net_moment_μB_per_formula_unit": 0.0, "site_moments_μB": {"Cu": [0.81, -0.81], "F1": [0.04, -0.04], "F2": [0.04, -0.04]}, "list_of_orders": [{"order": "the ground state's order (spins opposed in none of the Cu–Cu pairs at 4.83 Å, all at 4.96 Å and all at 5.16 Å)", "energy_meV_per_magnetic_atom": -0.6}, {"order": "spins opposed in all of the Cu–Cu pairs at 4.83 Å, none at 4.96 Å and all at 5.16 Å", "energy_meV_per_magnetic_atom": -0.3}, {"order": "spins opposed in all of the Cu–Cu pairs at 4.83 Å, all at 4.96 Å and all at 5.16 Å", "energy_meV_per_magnetic_atom": -0.3}, {"order": "spins opposed in none of the Cu–Cu pairs at 4.83 Å, none at 4.96 Å and all at 5.16 Å", "energy_meV_per_magnetic_atom": -0.1}, {"order": "parallel spins", "energy_meV_per_magnetic_atom": 0}]}, "ground_state": {"method": "r²SCAN", "program": "dft", "energy_above_hull_meV_per_atom": 0}, "notes_on_the_results": {"notes": ["By their coarse meshes of k-points, the list's energies can be several meV off.", "Spins are parallel out to 4.83 Å, and opposed in all of the Cu–Cu pairs at 4.96 Å and in all at 5.02 Å. The spins form alternating (011) layers, 4.1 Å apart.", "This is the lowest state found from nine collinear starts. The list's distances and energies, per Cu, are from rougher runs with fewer k-points, on the structure relaxed from parallel spins. With the full k-points, and relaxed only where that promised a gain, this state lies 0.6 meV per Cu below parallel spins. Relaxing this order promised next to no gain, so its structure is the one to which the parallel start relaxed. The list leaves out further states, from +0.5 up.", "Without a U, the gap in r²SCAN of a compound with moments on an open d shell can be several times too narrow."]}}